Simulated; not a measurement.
{"formula": "MgMnP2O7", "space_group": "C2", "property": "magnetic ground state among collinear orders", "method": {"name": "r²SCAN+U (U = 1.7 eV on Mn)", "program": "dft", "known_error": "On oxides and halides with a U in our tests, it told rightly whether a magnet has a net moment or is an antiferromagnet in 158 of 184, missed measured ordered moments by 0.3 μB on average, and gave an order to 10 of 11 that really have none. Its competing phases and elements may have used one too. Put on one zero, their energies agreed within 0.13 meV per atom in nine of ten, but about one magnetic run in fifty ended in another state."}, "notes": ["The moments are spins alone, and a site's is that within a sphere whose radius is about 0.4 of its atom's shortest bond.", "In our tests on oxides of divalent Mn or Ni, the gap in r²SCAN with a U was mostly too narrow, by up to 1.8 eV."], "caution": "Some of these results are doubtful; see the notes after them.", "values": {"magnetic_order": "antiferromagnetic", "kind_of_order_is_decided_in_this_method": true, "net_moment_μB_per_formula_unit": 0.0, "site_moments_μB": {"Mn": [4.24, -4.24]}, "list_of_orders": [{"order": "the ground state's order (spins opposed in all of the Mn–Mn pairs at 4.52 Å and none at 5.33 Å)", "energy_meV_per_magnetic_atom": -1.4}, {"order": "spins opposed in none of the Mn–Mn pairs at 4.52 Å and all at 5.33 Å", "energy_meV_per_magnetic_atom": -1.1}, {"order": "spins opposed in all of the Mn–Mn pairs at 4.52 Å and half at 5.33 Å", "energy_meV_per_magnetic_atom": -0.7}, {"order": "spins opposed in none of the Mn–Mn pairs at 4.52 Å and half at 5.33 Å", "energy_meV_per_magnetic_atom": -0.6}, {"order": "parallel spins", "energy_meV_per_magnetic_atom": 0}]}, "structure": {"cell": {"a": 6.549, "b": 8.401, "c": 4.522, "beta": 102.93}, "sites": [["Mg", "2a", 0, 0, 0], ["Mn", "2a", 0, 0.3806, 0], ["P", "4c", 0.2156, 0.6793, 0.4088], ["O", "2b", 0, 0.6387, 0.5], ["O", "4c", 0.1258, 0.1858, 0.2889], ["O", "4c", 0.201, 0.8343, 0.2351], ["O", "4c", 0.2448, 0.5359, 0.2141]], "relaxed_in": "r²SCAN+U (U = 1.7 eV on Mn)", "starting_structure": "a calculated one from the Materials Project"}, "ground_state": {"method": "r²SCAN+U", "program": "dft", "energy_above_hull_meV_per_atom": 0}, "notes_on_the_results": {"notes": ["By their coarse meshes of k-points, the list's energies can be several meV off.", "Spins are opposed in all of the Mn–Mn pairs at 4.52 Å and in none at 5.33 Å. The spins form alternating (001) layers, 4.4 Å apart.", "This is the lowest state found from six collinear starts. The list's distances and energies, per Mn, are from rougher runs with fewer k-points, on the structure relaxed from parallel spins. With the full k-points, and relaxed only where that promised a gain, this state lies 1.4 meV per Mn below parallel spins. Relaxing this order promised next to no gain, so its structure is the one to which the parallel start relaxed. The list leaves out further states, from 0.0 up."]}}